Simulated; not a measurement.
{"material": "amorphous Si₈₈H₁₂ at 2.258 g/cm³", "family": "covalent amorphous films", "design": {"base": "Si", "second": "H", "second_percent": 12, "third": null, "third_percent": 0, "fourth": null, "fourth_percent": 0, "packing": 99}, "nominal_atomic_percent": {"H": 12.0, "Si": 88.0}, "method": "One cell of this glass, which learned potentials quenched from the melt and DFT then relaxed. One cell's values scatter about the glass's. Springs hindered gas molecules from forming while it was hot, and where there is Si they also hinder any O from bonding to C or H. The density is an input. So fast a quench leaves far more dangling bonds than a real film has, and the composition may really crystallise or unmix. VASP then calculated the cells in r²SCAN+rVV10 at one k-point, without spin. A cell counts as relaxed if no force is over 0.15 eV/Å. A learned potential proposes how the ions follow a strain or a field, and directions in which it slides are pinned. That can leave one cell's modulus a fifth too high. The moduli are Voigt's averages, an upper bound. Neighbours are counted within 0.4 Å of the sum of their covalent radii but not across four-membered rings, and their means are over the atoms other than hydrogen. The mean bond length averages each kind of bond's median, and leaves out bonds to hydrogen. The formation energy is from the elements' crystals and molecules, whose runs had their own cutoff and k-meshes, with no correction. The electrons' responses are plain r²SCAN's. The spectrum is of independent electrons on a finer mesh, with the empty bands raised by HSE06's shift. The index is at 633 nm, from ε∞ in a finite field, with that spectrum's dispersion. A defect's absorption can pull a cell's index below √ε∞.", "check_against_measurements": {"summary": "Against measurements on deposited films, at their measured densities, this method's mean error, and its root-mean-square error in a change, were: Young's modulus 15% high and 31% (9 cases, and 4 with no value); index 31% high and 76% (10 cases, and 7 with no value); dielectric constant κ 4% low and 23% (13 cases, and 1 with no value). Over amorphous materials of all sorts, they were 1% high and 2% for 50 bond lengths, and 1% high and 13% for 53 coordination numbers. The index did no better than predicting no change. No formation energy or thermal conductivity was compared.", "properties": {"Young's modulus": {"bar": "missed, with an error in a change of 31%, against a bar of 22% and 143% for predicting no change", "least_change_taken_as_resolved": "37%"}, "dielectric constant κ": {"bar": "missed, with an error in a change of 23%, against a bar of 15% and 40% for predicting no change", "least_change_taken_as_resolved": "27%"}, "mean bond length": {"bar": "missed, with an error in a change of 2.7% among films, against a bar of 2% and 22% for predicting no change", "least_change_taken_as_resolved": "4%"}, "mean coordination number": {"bar": "missed, with an error in a change of 13% (15% among films), against a bar of 10% and 69% for predicting no change", "least_change_taken_as_resolved": "17%"}}, "failed": {"refractive index": "an error in a change of 76%, against a bar of 3.5% and 18% for predicting no change"}}, "atoms_in_the_cell": {"H": 12, "Si": 93}, "density_g_per_cm3": 2.258, "youngs_modulus_gpa": 107.172, "mean_coordination": 3.978, "mean_bond_length_angstrom": 2.356, "formation_energy_ev_per_atom": 0.232, "pressure_gpa": 0.877, "bulk_modulus_gpa": 71.606, "shear_modulus_gpa": 42.85, "failures": [], "structure_from_the_learned_potential": {"cubic_cell_side_angstrom": 12.45, "positions_angstrom": {"H": [[4.761, 11.367, 6.739], [4.576, 8.697, 10.501], [0.726, 8.099, 8.843], [6.17, 11.392, 9.622], [3.966, 10.953, 11.407], [7.008, 9.072, 10.48], [4.968, 9.025, 12.397], [3.527, 11.549, 8.606], [6.062, 9.692, 6.776], [2.269, 10.013, 9.923], [1.71, 11.15, 12.067], [6.53, 0.942, 7.276]], "Si": [[3.365, 7.35, 4.332], [10.51, 0.242, 11.4], [7.012, 2.909, 1.325], [11.068, 7.803, 0.807], [9.866, 10.663, 4.867], [11.57, 7.958, 6.24], [9.704, 0.461, 5.559], [2.608, 4.146, 10.798], [1.614, 0.857, 10.104], [7.822, 3.918, 11.899], [1.538, 1.908, 8.022], [6.641, 11.755, 0.281], [3.498, 10.623, 2.142], [12.224, 6.514, 11.663], [0.835, 4.527, 12.298], [5.732, 7.392, 4.573], [2.427, 4.051, 8.431], [6.992, 5.505, 3.881], [1.739, 7.887, 11.452], [12.033, 10.401, 3.791], [10.986, 5.979, 9.758], [11.664, 3.938, 6.49], [8.937, 2.978, 10.129], [10.673, 3.805, 1.649], [0.094, 2.569, 0.899], [10.149, 0.254, 1.288], [4.702, 10.467, 0.157], [11.687, 2.29, 8.073], [2.954, 8.733, 6.109], [0.264, 3.218, 4.556], [2.833, 7.102, 0.949], [8.328, 7.738, 7.36], [1.004, 5.338, 7.12], [5.373, 1.876, 7.498], [0.963, 0.504, 6.217], [0.61, 11.007, 7.401], [11.77, 1.138, 4.64], [6.499, 8.961, 3.0], [4.255, 1.643, 5.358], [11.15, 3.566, 9.918], [9.356, 4.345, 6.717], [2.16, 0.05, 2.464], [7.654, 3.688, 5.232], [0.775, 9.466, 5.683], [9.852, 7.699, 2.766], [7.874, 4.524, 8.691], [5.283, 1.919, 9.938], [12.126, 4.963, 3.147], [4.978, 6.203, 0.727], [3.4, 1.62, 1.156], [4.048, 10.715, 5.61], [4.073, 7.481, 7.795], [5.913, 0.699, 3.826], [12.171, 1.821, 11.188], [4.136, 5.194, 7.216], [9.057, 2.165, 2.286], [0.77, 9.991, 12.082], [2.407, 8.6, 2.572], [1.72, 5.262, 1.842], [7.875, 8.103, 11.222], [6.765, 7.678, 0.904], [6.676, 0.063, 10.47], [12.371, 7.028, 8.179], [10.91, 6.584, 4.465], [9.871, 9.416, 6.863], [8.235, 6.26, 2.025], [5.497, 4.498, 2.27], [3.682, 7.596, 10.08], [0.22, 9.198, 1.849], [6.152, 4.129, 10.328], [4.459, 5.568, 10.996], [5.674, 1.06, 1.513], [3.31, 1.953, 11.231], [8.809, 0.726, 9.833], [10.122, 0.481, 7.909], [2.671, 5.395, 5.412], [2.663, 3.235, 4.569], [9.705, 9.307, 12.041], [8.057, 1.568, 4.331], [11.24, 10.554, 10.797], [8.841, 6.255, 5.569], [8.731, 10.847, 1.137], [9.469, 5.341, 0.306], [5.266, 10.848, 3.657], [10.999, 10.806, 8.419], [12.225, 0.026, 2.64], [8.673, 9.663, 3.156], [6.202, 4.02, 7.056], [3.311, 3.619, 2.395], [8.689, 6.637, 9.452], [2.704, 0.004, 4.816], [6.099, 8.205, 6.817], [2.16, 11.252, 9.114]]}}, "structure_relaxed_by_dft": {"cubic_cell_side_angstrom": 12.45, "positions_angstrom": {"H": [[4.727, 11.344, 6.778], [4.625, 8.716, 10.447], [0.703, 8.12, 8.85], [6.173, 11.339, 9.624], [3.944, 11.085, 11.436], [7.01, 9.111, 10.46], [4.879, 9.049, 12.336], [3.549, 11.625, 8.591], [6.078, 9.691, 6.782], [2.344, 10.027, 9.907], [1.72, 11.184, 12.088], [6.516, 0.9, 7.271]], "Si": [[3.376, 7.34, 4.309], [10.49, 0.236, 11.383], [7.018, 2.881, 1.345], [11.077, 7.771, 0.786], [9.877, 10.662, 4.87], [11.577, 7.948, 6.25], [9.706, 0.469, 5.569], [2.609, 4.145, 10.809], [1.591, 0.851, 10.128], [7.788, 3.874, 11.913], [1.543, 1.897, 8.044], [6.637, 11.748, 0.291], [3.528, 10.652, 2.165], [12.264, 6.511, 11.653], [0.854, 4.516, 12.308], [5.727, 7.416, 4.55], [2.42, 4.046, 8.449], [6.979, 5.536, 3.843], [1.758, 7.902, 11.444], [12.03, 10.371, 3.775], [10.97, 5.973, 9.779], [11.681, 3.919, 6.493], [8.905, 2.957, 10.149], [10.702, 3.786, 1.623], [0.143, 2.547, 0.93], [10.141, 0.25, 1.282], [4.672, 10.492, 0.151], [11.683, 2.289, 8.097], [2.928, 8.721, 6.086], [0.245, 3.21, 4.521], [2.86, 7.127, 0.936], [8.287, 7.729, 7.341], [0.999, 5.341, 7.146], [5.355, 1.834, 7.498], [0.952, 0.51, 6.232], [0.616, 11.003, 7.414], [11.765, 1.138, 4.637], [6.505, 8.978, 2.98], [4.227, 1.641, 5.348], [11.111, 3.571, 9.936], [9.38, 4.325, 6.707], [2.152, 0.052, 2.469], [7.623, 3.729, 5.253], [0.762, 9.473, 5.684], [9.872, 7.715, 2.756], [7.939, 4.521, 8.649], [5.258, 1.863, 9.942], [12.127, 4.98, 3.125], [5.005, 6.196, 0.705], [3.373, 1.644, 1.18], [4.042, 10.71, 5.615], [4.032, 7.466, 7.777], [5.914, 0.725, 3.851], [12.144, 1.835, 11.219], [4.122, 5.171, 7.22], [9.08, 2.161, 2.302], [0.793, 10.012, 12.108], [2.454, 8.627, 2.564], [1.736, 5.301, 1.839], [7.871, 8.135, 11.207], [6.789, 7.677, 0.89], [6.666, 0.026, 10.466], [12.36, 7.024, 8.2], [10.959, 6.611, 4.444], [9.86, 9.395, 6.861], [8.259, 6.273, 2.029], [5.508, 4.491, 2.265], [3.686, 7.632, 10.064], [0.248, 9.158, 1.844], [6.141, 4.06, 10.334], [4.46, 5.579, 10.955], [5.647, 1.056, 1.541], [3.295, 1.938, 11.251], [8.79, 0.711, 9.813], [10.132, 0.468, 7.909], [2.655, 5.41, 5.414], [2.648, 3.246, 4.581], [9.718, 9.296, 12.038], [8.067, 1.592, 4.342], [11.256, 10.545, 10.81], [8.919, 6.246, 5.575], [8.729, 10.845, 1.128], [9.427, 5.305, 0.295], [5.299, 10.86, 3.692], [11.003, 10.786, 8.433], [12.222, 0.006, 2.645], [8.689, 9.669, 3.153], [6.17, 4.002, 7.08], [3.309, 3.656, 2.408], [8.675, 6.638, 9.459], [2.681, 12.432, 4.817], [6.064, 8.198, 6.793], [2.194, 11.271, 9.109]]}}, "run_times": ["melt and quenches on learned NEPs in LAMMPS, and an anneal on PET-MAD-S 1.6, 6 runs (105 to 112 atoms): 2,363 to 4,936 s each on 4 vCPUs (AMD EPYC, Intel Xeon).", "r²SCAN+rVV10 relaxation in VASP, 6 runs (105 to 112 atoms): 271 to 1,132 s each on 16 vCPUs (AMD EPYC, Intel Xeon).", "r²SCAN response to a field in VASP, with no result, 2 runs: 49 to 50 s each on 16 vCPUs (AMD EPYC).", "r²SCAN+rVV10 elastic constants in VASP, 6 runs (105 to 112 atoms): 395 to 740 s each on 16 vCPUs (AMD EPYC, Intel Xeon).", "HSE06 levels in VASP, 4 runs (106 to 112 atoms): 51 to 103 s each on 16 vCPUs (AMD EPYC, Intel Xeon).", "r²SCAN optical spectrum in VASP, 4 runs (106 to 112 atoms): 231 to 448 s each on 16 vCPUs (AMD EPYC, Intel Xeon).", "r²SCAN response to a field in VASP, 2 runs (106 to 112 atoms): 541 to 1,852 s each on 16 vCPUs (AMD EPYC, Intel Xeon).", "r²SCAN+rVV10 force constants in VASP, 2 runs (106 to 112 atoms): 347 to 587 s each on 16 vCPUs (AMD EPYC)."]}